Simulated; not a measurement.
{"what": "The least recoil energy that knocks OH off a surface, as in sputtering and in the ion step of plasma atomic layer etching", "surface": "hydroxylated monoclinic HfO₂(-111), with 2.3 terminal OH, 2.3 bridging OH and 2.3 H₂O per nm²", "kick": "It's given to the group OH, led by its O, along the outward normal. All its atoms get the same velocity, whereas a real collision usually hits one. Of a recoil of the O alone, only 94% would be the motion of the group as a whole, so its threshold could be quite different.", "series": "Other records change the material, its ending, the modifier, its coverage, the kicked atoms or the angle.", "method": "Born–Oppenheimer molecular dynamics in plane-wave PAW DFT, with r²SCAN in VASP, a cutoff of 400 eV and no dipole correction. It has Γ alone, Gaussian smearing of 0.08 eV, whose free energy it follows, and the PAW files H, Hf_pv and O.", "search": "The kicked atoms are given one common velocity, and the rest start still, at 0 K. Velocity Verlet moves them on VASP's forces, with no thermostat and a time step that keeps each move under about 0.1 Å. As bonds stretch, the electrons are solved again from spin-polarised starts, and a lower state is taken. A trial near the threshold then goes back to about where that state became the lower. The energy that it still gains is added to the outward motion of the kicked atoms and their ligands. A trial ends once the leading atom has turned back, or has come clear, with whatever it carries, by 2.5 Å more than the covalent radii's sum and at least 4 Å, or by 0.8 Å less once it's over the whole slab and pulled by under 0.2 eV/Å. One that does neither in 1.6 ps or 700 steps, or that nears the slab's next image, counts as not leaving. One that is clear counts as leaving if it has energy to spare. That is its kinetic energy along the normal, less the binding that remains and the numerical drift of the total energy, of which a hot molecule, or one with atoms that weren't kicked, is charged only its rise's share. The binding comes from the slab and the fragment calculated apart, each neutral and as it stands. Kicks are tried until one that takes it off and one that doesn't lie within 6%. That assumes that a stronger kick never does less, which can fail where the atom runs into others or can take them with it. Where that seemed likely, a weaker kick was tried too.", "limits": "This is one site and one direction, and counts only the first flight. What leaves is taken to be neutral, and the electrons stay in their lowest state that was found. Their total spin is free to change, which a real flight may be too quick for, and would then cost more. There are no vibrations, which would spread the threshold, and no spin–orbit coupling, which would lower it for a heavy open-shell atom. It isn't the ion energy at which sputtering begins, since an ion passes on only part of its energy, and that has to be turned outwards.", "check_against_measurements": "Three thresholds in r²SCAN were checked against electron-beam damage. A threshold's largest part is the energy to free an atom, which was checked by 24 elements' cohesive energies, without zero-point or spin–orbit terms. In r²SCAN those are a mean of 0.36 eV (6%) off, and the differences between elements 0.51 eV (25%), of which 94% have the right sign. The three thresholds meet the marks that were set beforehand, and those differences miss theirs, of 20%. Neither check has a surface of this sort, so it's unchecked.", "slab": "Hf₃₆H₂₄O₈₄, over 131 Å². The slab was cut from the bulk crystal, with 3 trilayers, of which the lowest is held. Water was partly split on it, at places that were sought with the learned potential PET-MAD and ranked in r²SCAN+rVV10. Its back has the same ending, which is held too. Its lattice is r²SCAN+rVV10's, from our DFT code. Its free atoms were relaxed in r²SCAN in VASP, to a largest force of 0.03 eV/Å.", "threshold_in_r²SCAN": {"eV": 7.78, "between_eV": [7.666, 8.088], "found": "where the spare energy vanishes, by interpolation", "the_O_leaves_just_above_it_as": "OH", "ratio_to_the_frozen_removal_energy": 1.29}, "doubts": ["Some of these results are doubtful; see the notes after them."], "the_kicked_atoms": {"about": "In r²SCAN, before the kick. Bonds are judged by distance, up to 1.25 times the covalent radii's sum, but none is counted between a compound's cations, and only one for an H on a non-metal. Bader's charges scatter by about 0.1 e between like atoms.", "kicked_mass_Da": 17.0, "depth_of_the_O_under_the_highest_atom_Å": 0.56, "bonds_to_the_rest_Å": {"O–Hf": [2.08]}, "bonds_within_the_group_Å": {"O–H": [0.96]}, "Bader_charges_e": {"the_kicked_O": -1.28, "the_whole_group": -0.69, "mean_of_the_atoms_that_hold_it": {"Hf": 2.63}}, "the_slab's_gap_on_these_k_points_eV": 4.93}, "frozen_removal_energy": {"about": "The energy to take the kicked atoms far away with every atom frozen, theirs and the slab's, as single points on the r²SCAN structure. The slab and the free atoms are each neutral, and each the lowest that a few starting spins led to. The other methods start from r²SCAN's electronic states, and only rVV10 has long-range dispersion. Nothing relaxes, so it's more than a desorption energy.", "eV": {"r²SCAN": 6.04, "r²SCAN+rVV10": 6.13, "PBEsol": 6.32, "RPBE": 5.56, "HSE06": 5.93}, "the_methods": "agree that it costs energy", "spread_eV": 0.77, "spread_%_of_r²SCAN's": 12.7, "moments_in_r²SCAN_μB": {"free OH": 1, "the slab that is left": 1.0}}, "trials_in_r²SCAN": [{"kick_eV": 7.666, "outcome": "OH comes clear, but would fall back", "after_fs": 101, "steps_calculated": 79, "highest_rise_of_the_group's_centre_Å": 5.53, "kinetic_energy_along_the_normal_eV": 1.19, "binding_that_remains_eV": 1.27, "spare_eV": -0.16, "gained_by_changes_of_spin_state_eV": 0.03, "drift_of_the_total_energy_%_of_the_kick": 1.1}, {"kick_eV": 8.088, "outcome": "OH leaves", "after_fs": 81, "steps_calculated": 64, "highest_rise_of_the_group's_centre_Å": 5.04, "kinetic_energy_along_the_normal_eV": 1.79, "binding_that_remains_eV": 1.27, "spare_eV": 0.41, "gained_by_changes_of_spin_state_eV": 0.04, "drift_of_the_total_energy_%_of_the_kick": 1.3}, {"kick_eV": 8.752, "outcome": "OH leaves", "after_fs": 73, "steps_calculated": 61, "highest_rise_of_the_group's_centre_Å": 5.05, "kinetic_energy_along_the_normal_eV": 2.47, "binding_that_remains_eV": 1.2, "spare_eV": 1.16, "gained_by_changes_of_spin_state_eV": 0.03, "drift_of_the_total_energy_%_of_the_kick": 1.3}], "the_slowest_flight_that_left": {"about": "In r²SCAN, after the kick of 8.088 eV. The rise, the kinetic energy and the pull are along the normal, for the centre of mass of the kicked atoms with any ligands that hung on them, less any that have broken away. Their moment is that within the PAW spheres, which hold only part of it.", "columns": ["fs", "rise_Å", "kinetic_energy_eV", "the_cell's_potential_energy_eV", "pull_back_eV_per_Å", "moment_μB"], "rows": [[5.74, 0.54, 7.11, 0.98, 2.53, 0.0], [11.95, 1.07, 5.82, 2.09, 2.21, 0.0], [17.64, 1.51, 4.97, 2.85, 1.67, 0.0], [25.0, 2.04, 4.17, 3.59, 1.35, 0.0], [32.88, 2.56, 3.49, 4.09, 1.27, 0.0], [41.33, 3.07, 2.9, 4.56, 1.08, 0.0], [50.29, 3.56, 2.45, 4.92, 0.8, 0.0], [59.24, 4.01, 2.13, 5.17, 0.54, 0.0], [70.11, 4.53, 1.93, 5.39, 0.35, 0.26], [81.09, 5.04, 1.79, 5.55, 0.19, 0.3]], "hardest_pull_eV_per_Å": 2.57, "at_a_rise_of_Å": 0.62, "as_OH_comes_clear": {"angle_from_the_normal_deg": 26, "kinetic_energy_of_its_sideways_motion_eV": 0.42, "kinetic_energy_of_its_rotation_and_vibration_eV": 0.05, "kinetic_energy_of_the_slab_eV": 0.39, "largest_move_of_an_atom_of_the_slab_Å": 1.58}}, "tests_of_the_method": {"The frozen removal energy in r²SCAN on a shifted 2×2 mesh": {"eV": 6.04, "difference_eV": 0.01, "difference_%": 0.1}}, "structure": {"about": "In Å, with atoms counted from 0.", "cell": [[11.87, 0.0, 0.0], [-4.945, 11.033, 0.0], [0.0, 0.0, 25.4]], "symbols": ["H", "H", "H", "H", "H", "H", "H", "H", "H", "O", "O", "O", "O", "O", "O", "H", "H", "H", "O", "O", "O", "O", "O", "O", "O", "O", "O", "Hf", "Hf", "Hf", "Hf", "Hf", "Hf", "O", "O", "O", "O", "O", "O", "Hf", "Hf", "Hf", "Hf", "Hf", "Hf", "O", "O", "O", "O", "O", "O", "O", "O", "O", "O", "O", "O", "O", "O", "O", "O", "O", "O", "Hf", "Hf", "Hf", "O", "O", "O", "Hf", "Hf", "Hf", "Hf", "Hf", "Hf", "O", "O", "O", "Hf", "Hf", "Hf", "O", "O", "O", "O", "O", "O", "O", "O", "O", "O", "O", "O", "O", "O", "O", "O", "O", "O", "Hf", "Hf", "Hf", "Hf", "Hf", "Hf", "O", "O", "O", "O", "O", "O", "Hf", "Hf", "Hf", "Hf", "Hf", "Hf", "O", "O", "O", "O", "O", "O", "O", "O", "O", "H", "H", "H", "O", "O", "O", "O", "O", "O", "H", "H", "H", "H", "H", "H", "H", "H", "H"], "positions": [[6.436, 7.677, 2.0], [5.781, 0.335, 2.001], [0.175, 4.016, 2.002], [3.403, 8.965, 2.148], [2.74, 1.61, 2.149], [9.008, 5.277, 2.155], [2.27, 3.106, 2.204], [2.93, 10.46, 2.204], [8.532, 6.772, 2.204], [3.746, 9.864, 2.249], [3.085, 2.509, 2.249], [-2.521, 6.178, 2.25], [7.226, 7.679, 2.548], [6.57, 0.337, 2.549], [0.964, 4.016, 2.55], [-3.86, 9.795, 2.774], [7.351, 2.435, 2.778], [1.745, 6.111, 2.779], [-3.345, 10.486, 3.223], [2.26, 6.805, 3.224], [7.866, 3.129, 3.224], [-0.58, 7.831, 3.784], [10.631, 0.476, 3.784], [5.026, 4.154, 3.785], [4.208, 0.469, 3.934], [4.867, 7.824, 3.936], [-1.398, 4.146, 3.936], [-1.699, 9.63, 4.337], [9.511, 2.274, 4.338], [3.906, 5.952, 4.338], [-1.828, 6.225, 4.42], [4.438, 9.903, 4.42], [3.778, 2.548, 4.42], [-2.974, 8.031, 4.483], [8.237, 0.675, 4.486], [2.632, 4.353, 4.487], [1.75, 1.951, 4.561], [2.41, 9.307, 4.561], [8.016, 5.628, 4.565], [6.253, 0.118, 4.598], [6.913, 7.473, 4.598], [0.649, 3.796, 4.598], [1.161, 7.751, 4.899], [0.501, 0.396, 4.9], [6.766, 4.074, 4.9], [6.476, 9.449, 5.198], [5.815, 2.093, 5.198], [0.21, 5.771, 5.199], [0.077, 9.586, 5.479], [-0.583, 2.231, 5.48], [5.682, 5.909, 5.48], [-2.731, 10.466, 5.805], [2.873, 6.789, 5.806], [8.479, 3.11, 5.806], [3.742, 2.849, 6.461], [-1.862, 6.527, 6.461], [4.403, 10.204, 6.461], [7.276, 7.514, 6.845], [6.616, 0.158, 6.845], [1.011, 3.836, 6.845], [0.208, 0.296, 7.016], [0.868, 7.651, 7.016], [6.473, 3.974, 7.016], [6.118, 9.351, 7.361], [5.458, 1.995, 7.361], [-0.147, 5.673, 7.361], [4.867, 7.767, 7.602], [4.207, 0.412, 7.603], [-1.398, 4.09, 7.602], [5.998, 5.972, 7.616], [0.393, 9.649, 7.616], [-0.267, 2.294, 7.616], [2.908, 7.16, 7.809], [8.513, 3.482, 7.809], [-2.697, 10.837, 7.809], [-1.565, 9.04, 7.818], [4.04, 5.362, 7.818], [9.645, 1.685, 7.819], [2.792, 3.777, 8.041], [-2.814, 7.455, 8.041], [8.397, 0.099, 8.041], [8.035, 5.478, 8.403], [1.769, 1.801, 8.403], [2.43, 9.156, 8.403], [1.629, 5.617, 8.563], [7.234, 1.939, 8.563], [-3.976, 9.294, 8.563], [-1.095, 6.602, 8.94], [5.171, 10.279, 8.94], [4.511, 2.924, 8.94], [6.021, 6.318, 9.627], [-0.245, 2.64, 9.627], [0.416, 9.995, 9.627], [3.224, 7.218, 9.941], [8.83, 3.54, 9.941], [-2.381, 10.896, 9.941], [2.435, 3.68, 10.19], [-3.17, 7.358, 10.19], [8.04, 0.002, 10.19], [7.745, 5.377, 10.523], [2.14, 9.055, 10.523], [1.48, 1.699, 10.523], [1.988, 5.644, 10.801], [7.593, 1.966, 10.801], [-3.617, 9.322, 10.801], [6.507, 3.817, 10.868], [0.241, 0.139, 10.868], [0.902, 7.494, 10.868], [0.003, 5.094, 10.907], [6.268, 8.771, 10.908], [5.608, 1.416, 10.907], [-1.129, 6.899, 10.973], [5.136, 10.577, 10.973], [4.476, 3.221, 10.973], [-1.27, 3.499, 11.084], [4.995, 7.176, 11.084], [-0.61, 10.854, 11.084], [4.034, 5.303, 11.468], [9.639, 1.625, 11.468], [-1.571, 8.98, 11.468], [9.49, 5.302, 11.618], [3.884, 8.98, 11.618], [3.224, 1.624, 11.618], [6.647, 6.338, 12.188], [0.382, 2.66, 12.188], [1.042, 10.015, 12.188], [0.9, 3.356, 12.637], [7.165, 7.034, 12.637], [1.56, 10.712, 12.637], [1.669, 5.398, 12.843], [-3.936, 9.076, 12.843], [7.274, 1.719, 12.843], [5.157, 3.246, 13.146], [-0.448, 6.925, 13.146], [5.817, 10.603, 13.146], [5.966, 2.636, 13.197], [6.627, 9.994, 13.198], [0.361, 6.316, 13.198], [5.506, 4.145, 13.265], [-0.101, 7.825, 13.265], [11.109, 0.47, 13.265], [2.459, 5.389, 13.398], [-3.146, 9.068, 13.398], [8.063, 1.712, 13.398]], "held_atoms": [0, 1, 2, 3, 4, 5, 6, 7, 8, 9, 10, 11, 12, 13, 14, 15, 16, 17, 18, 19, 20, 21, 22, 23, 24, 25, 26, 27, 28, 29, 30, 31, 32, 33, 34, 35, 36, 37, 38, 39, 40, 41, 42, 43, 44, 45, 46, 47, 48, 49, 50, 51, 52, 53], "kicked_atoms": [129, 141], "direction_of_the_kick": [0, 0, 1], "moves_of_over_0.2_Å_by_the_end_of_the_trial_at_8.088_eV": {"O 108": [0.19, -0.01, 0.45], "O 117": [-0.25, 0.1, 0.2], "O 124": [-0.04, -0.25, 0.02], "H 126": [-0.04, -0.32, 0.1], "O 129": [-1.07, 0.34, 5.05], "O 132": [-0.11, -0.17, -0.01], "O 133": [0.17, -0.1, 0.38], "H 137": [-1.1, 0.18, 1.12], "H 138": [-0.39, -0.23, 0.35], "H 139": [0.36, -0.27, 0.59], "H 141": [-1.99, 1.27, 4.78]}}, "notes_on_the_results": {"doubts": ["At 7.666 eV much binding remained where the trajectory stopped, 1.27 eV (17% of the kick). That usually means that the fragment still shares charge with the slab, which r²SCAN exaggerates. Any further loss to the slab is neglected.", "At 8.088 eV much binding remained where the trajectory stopped, 1.27 eV (16% of the kick). That usually means that the fragment still shares charge with the slab, which r²SCAN exaggerates. Any further loss to the slab is neglected."]}, "run_times": ["r²SCAN relaxation in VASP (144 atoms): 893 s on 32 vCPUs (AMD EPYC).", "single point in VASP (r²SCAN), 7 runs (142 to 144 atoms): 164 to 1,674 s each on 32 vCPUs (AMD EPYC, Intel Xeon).", "single points of a free atom or molecule in VASP, in several spin states (r²SCAN), 4 runs (2 atoms): 35 to 47 s each on 16 vCPUs (AMD EPYC, Intel Xeon).", "a leg of a r²SCAN trajectory in VASP, 11 runs (144 atoms): 3,440 to 8,093 s each on 32 vCPUs (AMD EPYC, Intel Xeon).", "single points in VASP (r²SCAN, r²SCAN+rVV10, PBEsol, RPBE), 2 runs (142 to 144 atoms): 217 to 460 s each on 32 vCPUs (AMD EPYC).", "single points of a free atom or molecule in VASP, in several spin states (r²SCAN, r²SCAN+rVV10, PBEsol, RPBE) (2 atoms): 65 s on 16 vCPUs (AMD EPYC).", "r²SCAN single point in VASP, with Bader's charges by critic2 (144 atoms): 165 s on 32 vCPUs (AMD EPYC).", "single points in VASP (r²SCAN, HSE06), 2 runs (142 to 144 atoms): 1,145 to 2,144 s each on 32 vCPUs (AMD EPYC, Intel Xeon).", "single points of a free atom or molecule in VASP, in several spin states (r²SCAN, HSE06) (2 atoms): 66 s on 16 vCPUs (Intel Xeon)."]}